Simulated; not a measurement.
{"formula": "Zn2AlSb(OH)12", "space_group": "P-3", "property": "Bader charges", "method": {"name": "r²SCAN+rVV10, with Bader's analysis of the density", "program": "our DFT code", "known_error": "In our tests on over 100 crystals, our DFT code's and VASP's mean charges of an element differed by 0.01 e in the median, and by about 0.3 e at most, in perchlorates, where our DFT code's match a calculation with all the electrons."}, "notes": ["Sites are numbered by element in the order of the structure's list, and are given only where an element's atoms differ by 0.05 e or more.", "A Bader charge is not an oxidation state: in a salt it's usually smaller, and in an alloy it also counts how the atoms share the space.", "Our own script averages the atoms' charges, and gives any maximum of the density on a bond between two like atoms of a non-metal or metalloid to those atoms.", "The values leave out spin–orbit coupling.", "The remaining notes are on the crystal's structure and ground state.", "The gap in r²SCAN+rVV10 is typically 20 to 30% too narrow, by our tests."], "structure": {"cell": {"a": 5.361, "c": 9.74}, "sites": [["Zn", "2d", "1/3", "2/3", 0.0096], ["Al", "1a", 0, 0, 0], ["Sb", "1b", 0, 0, 0.5], ["O", "6g", 0.0045, 0.3071, 0.8983], ["O", "6g", 0.1315, 0.3398, 0.6198], ["H", "6g", 0.0325, 0.3118, 0.7992], ["H", "6g", 0.12, 0.6578, 0.6142]], "relaxed_in": "r²SCAN+rVV10", "starting_structure": "a calculated one from the Materials Project"}, "values": {"mean_charges_e": {"Zn": 1.4, "Al": 2.59, "Sb": 3.14, "O": -1.34, "H": 0.62}, "charges_of_unlike_sites_e": {"O1": -1.39, "O2": -1.28}, "mean_basin_volumes_Å3": {"Zn": 9.4, "Al": 3.2, "Sb": 8.8, "O": 15.4, "H": 1.8}}, "ground_state": {"method": "r²SCAN+rVV10", "program": "our DFT code", "energy_above_hull_meV_per_atom": 4, "magnetic_order": "none"}, "notes_on_the_results": {"notes": ["The basins leave out 2% of the cell, where the density is under 0.001 electrons per bohr³."]}, "run_times": {"this_property": ["Our DFT code, r²SCAN+rVV10 single point with Bader charges (28 atoms, 196 k-points): 15 s on 16 vCPUs (Intel Xeon)."]}}